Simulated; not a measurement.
{"formula": "ErPdSn", "space_group": "P-62m", "property": "surface energy and work function", "of": {"face": "(0 0 0 1)", "terminations": ["Pd2Sn3, with Er3Pd at 1.98 Å beneath it as cut", "Er3Pd, with Pd2Sn3 at 1.98 Å beneath it as cut"]}, "method": {"name": "r²SCAN on a slab", "program": "our DFT code", "known_error": "In our r²SCAN tests, work functions were 0.2 eV too low on average and up to 0.7 (37 faces of 16 crystals), and five elements' mean surface energies within 21% of measurement; compounds' are untested."}, "notes": ["The surface stress is rough: in our test on one face of a metal, it went from 0.8 to 1.9 N/m with the mesh and the thickness.", "The cut breaks 18.7 Er–Sn (3.18 to 3.31 Å), 12.5 Er–Pd (3.01 Å) and 6.2 Pd–Sn (2.77 Å) bonds per nm², for the two new faces together.", "The slab's two sides differ, so its energy and stress are their means, and any pair of numbers is in the order of the terminations.", "The slab is bare and stoichiometric. A learned potential (PET-OMat) chose its cut and starting positions, from which r²SCAN relaxed it, with its middle held. A reconstruction may have been missed, and no other thickness was tried.", "The values leave out spin–orbit coupling.", "The remaining notes are on the crystal's structure and ground state.", "Er is calculated as trivalent, with its 4f electrons held in the core, so their moment and levels are left out. Its PAW file is pslibrary's, regenerated with an added f projector that was set by agreement with VASP.", "The ground state's values with spin–orbit coupling are our DFT code's without it, plus the changes that VASP finds in r²SCAN, since our DFT code can't add it with our PAW files that hold 4f electrons in the core."], "values": {"mean_surface_energy_J_per_m2": 1.45, "work_function_eV": [4.67, 3.21], "mean_tensile_surface_stress_averaged_over_directions_N_per_m": 0.6, "outer_atoms_move_out_from_slab_middle_A": [{"Pd": -0.26, "Sn": 0.09}, {"Er": -0.17, "Pd": -0.1}]}, "structure": {"cell": {"a": 7.45, "c": 3.966}, "sites": [["Er", "3f", 0.4067, 0, 0], ["Pd", "1a", 0, 0, 0], ["Pd", "2d", "1/3", "2/3", 0.5], ["Sn", "3g", 0.7411, 0, 0.5]], "relaxed_in": "r²SCAN", "starting_structure": "a calculated one from the Materials Project", "slab": {"atoms": 27, "thickness_A": 11.9, "surface_cell": {"a": 7.45, "b": 7.45, "gamma": 120.0}}}, "ground_state": {"method": "r²SCAN", "program": "our DFT code", "energy_above_hull_meV_per_atom": 0, "magnetic_order_without_4f_moments": "none"}, "run_times": {"this_property": ["The learned potential PET-OMat, first guess at the structure, which DFT may not use (9 atoms): 10 s on 4 vCPUs (AMD EPYC).", "The learned potential PET-OMat, screening and relaxations of candidate slabs, 3 runs (at most 112 atoms): from 35 s (1 face) to 2.5 min (11 faces) on 16 vCPUs, summing to 3.9 min.", "Our DFT code, r²SCAN relaxation in a fixed cell, 4 runs (cell with vacuum): from 21 s (27 atoms, 25 k-points, 5 steps) to 79 s (36 atoms, 25 k-points, 5 steps) on 16 vCPUs (AMD EPYC), summing to 3.5 min.", "Our DFT code, r²SCAN single point, 5 runs: from 30 s (27 atoms, 64 k-points, cell with vacuum) to 99 s (36 atoms, 49 k-points, cell with vacuum) on 16 vCPUs (AMD EPYC), summing to 5.2 min.", "Our DFT code, r²SCAN single point, 3 runs (9 atoms): from 37 s (1,088 k-points) to 2.3 min (1,232 k-points) on 4 vCPUs (AMD EPYC), summing to 5.1 min.", "Together these used 3.7 vCPU-hours.", "These runs were for 4 cuts of its faces together."]}}